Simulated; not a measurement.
{"material": "amorphous Zn₇₇Ga₂₃ oxide", "family": "amorphous oxide semiconductors", "design": {"base": "Zn", "second": "Ga", "second_percent": 23, "third": null, "third_percent": 0, "fourth": null, "fourth_percent": 0}, "nominal_atomic_percent": {"Ga": 10.87, "O": 52.72, "Zn": 36.41}, "method": "One cell of this glass, which learned potentials quenched from the melt and DFT then relaxed. One cell's values scatter about the glass's. Springs kept the hot anions from pairing. So fast a quench leaves more disorder than a real glass has, and the composition may really crystallise or unmix. VASP then calculated the cells in r²SCAN+rVV10 at one k-point, without spin. A cell counts as relaxed if no force is over 0.15 eV/Å. A learned potential proposes how the ions follow a strain or a field, and directions in which it slides are pinned. That can leave one cell's modulus a fifth too high. The moduli are Voigt's averages, an upper bound. Neighbours are counted within 1.32 times the cation's usual distance to its three nearest anions, and their means are over the cations. The mean bond length averages each kind of bond's median. The formation energy is from the elements' crystals and molecules, whose runs had their own cutoff and k-meshes, with no correction. The electrons' responses are plain r²SCAN's. ε∞ is from our DFT code, by perturbation theory on a 3×3×3 mesh, with the cells as VASP had relaxed them. The ions' part of κ is VASP's, with Born charges from a finite field at one k-point. The spectrum is VASP's, of independent electrons on a 3×3×3 mesh, with the empty bands raised by HSE06's shift. Tauc's line is fitted where α is 30,000 to 200,000 per cm, and no gap is given where it ends well below the cells' lowest transitions. The index is at 633 nm, from our DFT code's ε∞, with that spectrum's dispersion.", "check_against_measurements": {"summary": "Against measurements on dense films and bulk glasses of oxides and oxynitrides, this method's mean error, and its root-mean-square error in a change, were: density 1% low and 5% (45 cases); Young's modulus 18% low and 21% (29 cases); index 1% high and 3% (34 cases); dielectric constant κ 3% low and 37% (76 cases); Tauc gap 13% low and 23% (31 cases, and 1 with no value). Over amorphous materials of all sorts, they were 1% high and 2% for 50 bond lengths, and 1% high and 13% for 53 coordination numbers. No formation energy or thermal conductivity was compared. Those cases had ε∞ from VASP's finite field at one k-point, so the index and κ with our DFT code's ε∞ haven't been compared with measurements.", "properties": {"density": {"bar": "met", "least_change_taken_as_resolved": "12%"}, "Young's modulus": {"bar": "missed, with an error in a change of 21% (23% among films), against a bar of 11% and 64% for predicting no change", "least_change_taken_as_resolved": "26%"}, "refractive index": {"bar": "missed, with an error in a change of 4.1% among films, against a bar of 3.5% and 19% for predicting no change", "least_change_taken_as_resolved": "7%"}, "dielectric constant κ": {"bar": "missed, with an error in a change of 37% (45% among films), against a bar of 15% and 90% for predicting no change", "least_change_taken_as_resolved": "57%"}, "mean bond length": {"bar": "missed, with an error in a change of 2.7% among films, against a bar of 2% and 22% for predicting no change", "least_change_taken_as_resolved": "4%"}, "mean coordination number": {"bar": "missed, with an error in a change of 13% (15% among films), against a bar of 10% and 69% for predicting no change", "least_change_taken_as_resolved": "17%"}}}, "atoms_in_the_cell": {"Ga": 10, "O": 51, "Zn": 36}, "density_g_per_cm3": 5.254, "youngs_modulus_gpa": 84.685, "mean_coordination": 4.196, "mean_bond_length_angstrom": 1.958, "formation_energy_ev_per_atom": -1.626, "static_dielectric_constant": 11.327, "refractive_index": 2.036, "bulk_modulus_gpa": 83.173, "shear_modulus_gpa": 31.829, "electronic_dielectric_constant": 3.933, "hse06_gap_between_levels_at_gamma_ev": 2.733, "failures": [], "structure_from_the_learned_potential": {"cubic_cell_side_angstrom": 10.767, "positions_angstrom": {"Ga": [[9.64, 5.85, 6.921], [9.231, 2.323, 3.764], [7.972, 0.735, 8.202], [9.016, 7.027, 9.781], [2.388, 3.318, 8.461], [4.812, 8.623, 3.288], [0.52, 7.442, 4.712], [0.724, 1.898, 1.505], [3.709, 7.545, 5.709], [5.998, 9.453, 6.327]], "O": [[7.558, 3.486, 0.044], [6.096, 5.26, 8.482], [9.847, 8.375, 0.031], [3.477, 5.768, 6.42], [4.136, 3.208, 7.933], [6.163, 4.252, 5.442], [10.734, 1.376, 3.19], [2.658, 1.67, 1.969], [1.659, 0.37, 5.904], [1.858, 3.503, 4.334], [4.26, 7.136, 9.489], [9.757, 1.136, 8.341], [8.396, 5.755, 5.498], [9.931, 5.678, 10.703], [2.746, 8.352, 7.178], [4.491, 9.316, 4.991], [5.12, 6.937, 4.155], [9.15, 7.269, 7.957], [1.177, 3.873, 1.244], [7.031, 2.259, 7.641], [8.229, 6.913, 2.472], [5.594, 7.675, 6.854], [7.549, 10.049, 7.207], [10.546, 8.741, 5.802], [9.36, 3.878, 2.762], [2.274, 5.091, 9.179], [9.639, 2.766, 5.505], [8.581, 10.164, 1.928], [0.925, 10.737, 0.823], [2.371, 7.46, 4.373], [9.024, 4.321, 7.811], [3.97, 10.07, 10.34], [3.491, 8.908, 2.019], [5.085, 3.516, 2.965], [1.353, 9.982, 8.851], [1.987, 2.143, 9.795], [9.989, 2.092, 0.403], [7.454, 0.137, 9.914], [6.213, 1.347, 1.171], [4.396, 4.108, 0.387], [1.78, 7.376, 0.505], [7.328, 7.726, 10.096], [6.15, 9.358, 2.364], [4.754, 10.626, 7.294], [1.233, 3.257, 7.046], [0.211, 8.6, 3.002], [0.091, 6.149, 3.336], [0.485, 6.066, 6.12], [4.432, 1.725, 5.096], [7.578, 1.573, 3.908], [7.377, 8.679, 5.071]], "Zn": [[2.896, 10.682, 1.148], [10.181, 2.774, 7.489], [5.897, 3.264, 1.138], [2.746, 6.686, 8.168], [6.04, 2.528, 4.428], [6.943, 0.317, 2.641], [0.738, 4.409, 3.05], [6.786, 6.824, 5.483], [9.35, 4.005, 0.739], [6.112, 7.272, 8.711], [1.145, 5.53, 10.73], [1.045, 9.6, 6.927], [8.831, 8.802, 6.509], [10.444, 10.306, 2.44], [0.941, 2.006, 5.317], [4.541, 5.192, 9.7], [3.337, 9.844, 8.462], [5.003, 4.678, 6.952], [0.474, 0.894, 9.611], [7.814, 8.607, 3.165], [1.916, 7.84, 2.47], [7.374, 3.888, 8.941], [0.852, 8.97, 10.422], [5.628, 0.094, 10.621], [2.894, 3.058, 0.519], [5.126, 1.779, 7.162], [8.138, 1.55, 0.355], [3.465, 0.12, 5.577], [9.996, 7.309, 1.763], [1.877, 4.76, 5.861], [5.202, 5.153, 3.756], [3.402, 2.545, 3.58], [3.678, 8.101, 0.204], [8.068, 9.296, 0.244], [8.916, 5.579, 3.634], [7.933, 3.715, 6.15]]}}, "structure_relaxed_by_dft": {"cubic_cell_side_angstrom": 10.691, "positions_angstrom": {"Ga": [[9.606, 5.839, 6.904], [9.135, 2.259, 3.761], [7.924, 0.749, 8.152], [8.89, 6.992, 9.73], [2.372, 3.274, 8.421], [4.828, 8.548, 3.204], [0.516, 7.378, 4.682], [0.743, 1.869, 1.491], [3.712, 7.497, 5.649], [5.953, 9.433, 6.227]], "O": [[7.502, 3.448, 0.047], [6.104, 5.262, 8.391], [9.729, 8.344, 0.045], [3.478, 5.713, 6.36], [4.162, 3.231, 7.996], [6.158, 4.262, 5.372], [10.684, 1.371, 3.2], [2.677, 1.654, 1.957], [1.621, 0.331, 5.818], [1.867, 3.475, 4.285], [4.184, 7.07, 9.365], [9.72, 1.094, 8.25], [8.37, 5.742, 5.48], [9.835, 5.668, 10.685], [2.705, 8.302, 7.086], [4.486, 9.299, 4.883], [5.106, 6.885, 4.089], [9.069, 7.265, 7.914], [1.152, 3.837, 1.237], [6.997, 2.284, 7.575], [8.137, 6.85, 2.431], [5.538, 7.649, 6.751], [7.477, 10.002, 7.148], [10.443, 8.684, 5.739], [9.201, 3.8, 2.735], [2.189, 5.047, 9.086], [9.581, 2.785, 5.471], [8.528, 10.202, 1.914], [0.931, 10.642, 0.841], [2.365, 7.38, 4.32], [9.021, 4.306, 7.81], [3.941, 9.98, 10.244], [3.472, 8.833, 1.978], [5.087, 3.455, 2.951], [1.324, 9.897, 8.795], [2.005, 2.101, 9.773], [9.929, 2.053, 0.38], [7.394, 0.149, 9.854], [6.123, 1.35, 1.192], [4.345, 4.236, 0.469], [1.747, 7.301, 0.505], [7.195, 7.674, 10.055], [6.146, 9.267, 2.223], [4.704, 10.561, 7.235], [1.275, 3.169, 6.968], [0.182, 8.501, 2.977], [0.047, 6.065, 3.341], [0.549, 6.049, 6.143], [4.386, 1.764, 5.139], [7.512, 1.449, 4.008], [7.329, 8.654, 4.981]], "Zn": [[2.899, 10.598, 1.133], [10.147, 2.75, 7.435], [5.853, 3.283, 1.112], [2.663, 6.626, 8.064], [6.017, 2.5, 4.445], [6.833, 0.314, 2.665], [0.717, 4.353, 3.039], [6.755, 6.785, 5.418], [9.288, 3.961, 0.727], [6.029, 7.266, 8.617], [1.13, 5.472, 10.66], [0.997, 9.532, 6.89], [8.743, 8.758, 6.462], [10.391, 10.224, 2.456], [0.93, 1.961, 5.22], [4.516, 5.119, 9.562], [3.305, 9.745, 8.391], [5.003, 4.646, 6.882], [0.455, 0.877, 9.574], [7.837, 8.578, 3.108], [1.907, 7.763, 2.445], [7.353, 3.888, 8.889], [0.821, 8.89, 10.355], [5.578, 0.095, 10.549], [2.921, 3.07, 0.544], [5.083, 1.775, 7.169], [8.08, 1.505, 0.432], [3.429, 0.122, 5.531], [9.93, 7.182, 1.72], [1.888, 4.703, 5.812], [5.179, 5.111, 3.69], [3.407, 2.518, 3.561], [3.667, 8.011, 0.186], [7.948, 9.235, 0.287], [8.798, 5.505, 3.603], [7.899, 3.713, 6.139]]}}, "run_times": ["melt and quench on the learned potential PET-MAD-S 1.6, 2 runs (97 to 104 atoms): 2,718 to 3,902 s each on 16 vCPUs (AMD EPYC).", "r²SCAN response to a field in our DFT code, 4 runs (95 to 104 atoms): 25 to 29 s each on one H100."]}